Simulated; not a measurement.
{"material": "amorphous Hf₈₃Al₁₇ oxide", "nominal_atomic_percent": {"Al": 5.83, "Hf": 28.47, "O": 65.69}, "how_its_cells_were_made": "The learned potential PET-MAD-S 1.6 cooled 6 melts of about 102 atoms (starting temperature 4100 to 4500 K) at 90 to 98 K/ps, with its pressure corrected to DFT's, to 45% of their starting temperature, and then to 300 K in a few ps. VASP, in r²SCAN+rVV10 without spin, then relaxed each glass's atoms and volume at 0 K. Springs kept the hot anions from pairing. So fast a quench leaves more disorder than a real glass has, and the composition may really crystallise or unmix.", "cell": "Number 4 of 6. One cell's values scatter about the glass's.", "atoms_in_the_cell": {"Al": 6, "Hf": 29, "O": 67}, "structure": {"method": "A learned potential's quench, last relaxed in r²SCAN+rVV10 by our DFT code.", "cubic_cell_side_angstrom": 10.753, "positions_angstrom": {"Al": [[5.81, 2.14, 9.44], [6.65, 8.43, 9.98], [9.73, 7.91, 0.03], [8.91, 2.15, 10.31], [8.42, 10.12, 9.23], [4.1, 7.97, 6.97]], "Hf": [[8.02, 5.25, 1.23], [0.85, 10.41, 7.47], [8.36, 5.57, 5.88], [0.64, 7.18, 6.68], [8.8, 2.45, 3.82], [7.07, 9.04, 5.16], [5.91, 2.89, 6.42], [3.19, 5.44, 5.72], [0.4, 4.64, 3.99], [6.15, 1.98, 1.74], [8.89, 1.42, 6.92], [5.52, 10.61, 7.55], [5.87, 5.07, 3.47], [9.52, 7.27, 3.23], [4.58, 6.69, 0.45], [2.9, 1.68, 10.0], [2.17, 2.41, 6.43], [8.0, 10.07, 2.07], [9.18, 4.88, 9.08], [4.82, 9.57, 1.92], [0.37, 0.19, 0.61], [3.63, 0.23, 4.61], [0.4, 3.83, 0.95], [5.87, 5.42, 8.57], [3.08, 2.55, 2.35], [2.38, 4.91, 9.29], [2.39, 8.79, 9.79], [10.71, 10.1, 4.15], [2.54, 7.94, 3.69]], "O": [[2.72, 7.76, 5.88], [1.42, 4.02, 5.61], [7.62, 4.85, 7.59], [9.6, 10.59, 8.07], [2.6, 1.95, 4.25], [4.59, 2.18, 0.33], [3.56, 7.61, 1.96], [3.77, 9.09, 8.29], [4.47, 1.02, 8.86], [4.62, 6.26, 7.09], [4.49, 0.8, 2.74], [2.06, 1.12, 1.22], [4.38, 6.1, 4.21], [2.51, 2.96, 8.4], [2.53, 0.33, 6.46], [0.55, 8.21, 3.14], [10.12, 6.48, 5.02], [3.97, 3.6, 6.04], [5.93, 5.61, 1.49], [7.59, 1.1, 2.95], [0.2, 9.16, 5.96], [1.83, 4.11, 2.56], [4.36, 5.06, 9.95], [5.41, 3.48, 8.32], [7.67, 2.32, 5.6], [8.94, 0.28, 10.66], [8.86, 8.25, 1.53], [9.42, 4.06, 4.93], [0.42, 8.94, 0.06], [4.88, 3.37, 2.83], [7.53, 10.44, 6.44], [9.12, 3.78, 0.35], [6.36, 10.73, 1.07], [10.08, 10.75, 2.29], [9.75, 0.97, 4.93], [10.71, 2.04, 10.75], [2.64, 6.86, 10.2], [6.56, 9.28, 3.21], [5.29, 9.04, 6.23], [1.93, 10.05, 3.94], [9.09, 2.78, 8.61], [9.44, 6.24, 10.65], [5.06, 1.1, 5.89], [1.98, 5.79, 7.47], [6.82, 1.53, 7.95], [7.3, 5.24, 10.04], [6.66, 9.94, 9.09], [5.96, 8.23, 0.81], [1.0, 8.44, 8.22], [10.17, 5.54, 2.26], [7.46, 3.6, 2.48], [0.34, 1.62, 6.98], [4.18, 9.19, 3.85], [2.34, 3.48, 0.21], [8.89, 9.1, 4.03], [7.75, 6.14, 3.3], [8.44, 8.44, 9.69], [1.77, 6.14, 4.35], [1.6, 0.12, 9.41], [9.86, 6.05, 7.51], [5.56, 7.27, 9.35], [10.41, 2.96, 2.77], [3.52, 9.75, 0.35], [0.46, 4.73, 9.79], [7.11, 2.26, 10.65], [7.54, 7.34, 5.91], [6.55, 4.55, 5.29]]}}, "density": {"method": "The volume that VASP's r²SCAN+rVV10 gave after the learned potential's quench.", "known_error": "It was 4% from the measured density (root mean square) in 45 oxide glasses and dense films.", "g_per_cm3": 8.56}, "thermal_conductivity": {"method": "Calculated by the harmonic theory of Allen and Feldman, in r²SCAN+rVV10 without spin, by our plane-wave PAW DFT code. That relaxed the cell's atoms again at its volume, to 0.003 eV/Å, and found its force constants by perturbation theory, at 500 eV and Γ. They were interpolated to 4×4×4 wavevectors, with the long-ranged forces of the Born charges. A mode's diffusivity sums its couplings to the others by the heat flux, and we gave that sum's delta function a Gaussian's standard deviation of 1.1 meV, which is four spacings of the lower half of the modes. The modes have Bose–Einstein statistics, and the structure is frozen at every temperature. Anharmonicity, the long free paths of sound waves, any electrons' heat and a film's interfaces are left out.", "known_error": "It usually reads low, and it failed its check on films. For about 55 bulk oxide glasses at room temperature, it gave a median 0.8 of the measured value, and 0.65 to 1.1 for eight in ten. About a quarter of those were measured as diffusivities, which we multiplied by our own heat capacities. For 19 oxide and nitride films the median was 0.8 too, but that range was 0.5 to 1.6, and it predicted the changes between one laboratory's films no better than assuming none. In–Zn and In–Ga–Zn oxides read 0.45 to 0.75, and no oxide of Hf or Zr could be checked. Other temperatures are nearly unchecked, and the cold values can be much lower still, as Si₃N₄'s was at 100 K.", "cautions": ["Some of these results are doubtful; see the notes after them."], "at_300_k_w_per_m_k": 0.908, "along_x_y_and_z_at_300_k_w_per_m_k": [0.951, 0.856, 0.918], "by_temperature_w_per_m_k": {"100 K": 0.438, "150 K": 0.609, "200 K": 0.741, "250 K": 0.838, "300 K": 0.908, "400 K": 0.998, "500 K": 1.05, "600 K": 1.08}, "notes_on_the_results": {"cautions": ["In this cell, some interpolated modes away from Γ are imaginary, and are left out."]}}, "dielectric_response": {"method": "Perturbation theory in r²SCAN+rVV10 by our DFT code, on a shifted 2×2×2 mesh, with the ions' part from the harmonic modes at Γ. One soft mode can dominate that part in a cell.", "known_error": "These weren't themselves checked against measurements. In 356 oxide cells both constants were a median 2% above those of a method in VASP, whose static constant erred by about 25% against measured oxides. That one was 1.6 to 1.8 times too high for five of nine films with much La or Zr, and only 0.4 to 0.6 of the four highest measured constants, those of Nb₂O₅, SrTa₂O₆, LaLuO₃ and a bismuth borate.", "electronic_dielectric_constant": 4.16, "static_dielectric_constant": 18.6, "mean_born_charges_e": {"Al": 2.92, "Hf": 5.02, "O": -2.44}}, "run_times": ["r²SCAN+rVV10 relaxation, perturbation theory with a field and Allen–Feldman sums in our DFT code (102 atoms): 831 s on 16 vCPUs (AMD EPYC)."]}